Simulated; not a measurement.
{"formula": "Y2Ti2O7", "space_group": "Fd-3m", "property": "band gap under pressure", "method": {"name": "r²SCAN, from cells of slightly less and more volume with the shape and atoms relaxed, at 0 K", "program": "dft", "known_error": "In our tests of r²SCAN on nine mostly stiff crystals without moments, the gap's dE/d ln V was on average 1.0 eV from the measured one and its dE/dP 7 meV per GPa, though a soft crystal's error per GPa can be many times that."}, "notes": ["The remaining notes are on the crystal's structure and ground state.", "A real form can lie above another if it is made at high pressure or temperature. DFT can also misrank two forms, as r²SCAN puts rutile above anatase, and hcp Co above bcc.", "In a wide-gap oxide of Ti, V, Nb, Ta, Mo or W, the gap in r²SCAN is typically 0 to 15% below the measured edge of absorption, by our tests."], "structure": {"origin_choice": 2, "cell": {"a": 10.095}, "sites": [["Y", "16c", 0, 0, 0], ["Ti", "16d", 0.5, 0.5, 0.5], ["O", "8a", 0.125, 0.125, 0.125], ["O", "48f", 0.4204, 0.125, 0.125]], "relaxed_in": "r²SCAN", "starting_structure": "a measured one from the Crystallography Open Database"}, "values": {"gap_slope_with_pressure_meV_per_GPa": 13.1, "gap_slope_with_log_volume_eV": -2.67, "least_direct_gap_slope_with_log_volume_eV": -2.07, "hydrostatic_bulk_modulus_GPa": 204}, "measured": ["Measured: bulk modulus 204 GPa (high-pressure X-ray diffraction).", "Measured: bulk modulus 170.7 GPa (single crystal, resonant ultrasound spectroscopy)."], "ground_state": {"method": "r²SCAN", "program": "dft", "energy_above_hull_meV_per_atom": 9, "band_gap_eV": 3.28, "magnetic_order": "none"}, "notes_on_the_results": {"notes": ["With 2% less and more volume (steps of 0.02 in ln V), and the shape and atoms relaxed, the pressure changes by +4.25 and −3.90 GPa, which is a bulk modulus of 204 GPa.", "The r²SCAN gap changes by +53 meV when squeezed and by −53 meV when stretched, so dE/d ln V is −2.67 eV and dE/dP is 13.1 meV per GPa.", "The least direct gap changes by +41 meV when squeezed and by −41 meV when stretched, so its dE/d ln V is −2.07 eV and its dE/dP is 10.2 meV per GPa.", "The remaining notes are on the crystal's structure and ground state.", "The crystal lies 9 meV per atom above another structure of this formula, one built by analogy with a form of Nd₂Ti₂O₇, in space group P2_1."]}, "run_times": {"this_property": ["r²SCAN relaxation in a fixed cell, 3 runs (22 atoms, 6×6×6 k-mesh): from 11 s (1 step) to 21 s (3 steps) on 16 vCPUs (AMD EPYC), summing to 43 s.", "r²SCAN single point with band energies, 3 runs (22 atoms, 4×4×4 k-mesh, bands at 8 k-points): 13 to 14 s each on 4 vCPUs (AMD EPYC), summing to 41 s.", "Together these used 14 vCPU-minutes."]}}